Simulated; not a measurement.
{"series": "H atoms through sheets with one chalcogen vacancy in the upper face", "what_changes": "the sheet", "about": "These values are gathered from the members' own records, and the series may have further members that aren't given here. A pair of members is compared in the methods that have both. The methods disagree on it if two put it in opposite orders, each by more than any stated margin, and it's otherwise too close to tell if one is within that margin. Signs are counted likewise. A percentage is null where the mean size is within the margin. Agreement between methods doesn't show that they're right.", "quantities": [{"quantity": "the barrier for one neutral atom to pass through, from where it lands on the upper face (0 where it falls into the opening; a low one can hide a deep trap, as it leaves out the energy to get away), in eV", "methods_and_checks": ["Plane-wave PAW DFT in VASP 6.6.1, on a neutral, free-standing sheet. r²SCAN+rVV10 (in TaS₂ and NbS₂, rev-vdW-DF2) relaxed the minima and paths, which the learned potential PET-MAD-S 1.6 proposed, and the other functionals are single points at its structures. Energies are static, with no zero-point terms. This kind missed its only measured barrier: r²SCAN+rVV10 gives 4.2 eV for H through flat graphene, four times the 1.0 eV that one lab infers for it (Sun et al., arXiv:1912.09220), perhaps of another process. H's binding to graphene is within 3% of a value inferred from its lifetime on graphite, and Si's bond in graphene's vacancy within 4% of its imaged length. Six of seven observed sites or moments are right. The exception is H on h-BN, which is seen on B in a thin film, and here rests unbonded. Nothing is checked for the chalcogenides, or for a barrier at a defect. The search can miss a lower path or minimum. Two random cases that were searched again, harder and from another seed, gave the same within 1 meV, which is too few to say how often. The cell's size is still untested for atoms. The other functionals are at the main one's lattice constant, so part of their spread is strain. In graphene and h-BN, RPBE gains about 0.8 eV for each Å by which the sheet's bonds lengthen in all, which can be most of a low barrier, and rev-vdW-DF2 a third of that. "], "members": [{"member": "monolayer 1H-MoS₂", "r²SCAN+rVV10": 2.09, "HSE06+D3(BJ)": 2.07, "rev-vdW-DF2": 2.03, "RPBE+D3(0)": 2.0}, {"member": "monolayer 1H-WSe₂", "note": "The highest hop stays outside the sheet, on one face, so the crossing itself is easier than the barrier.", "r²SCAN+rVV10": 2.43, "HSE06+D3(BJ)": 2.53, "rev-vdW-DF2": 2.33, "RPBE+D3(0)": 2.33}, {"member": "monolayer 1H-WS₂", "r²SCAN+rVV10": 2.34, "HSE06+D3(BJ)": 2.38, "rev-vdW-DF2": 2.23, "RPBE+D3(0)": 2.22}], "agreement": {"margin": 0.1, "all methods": {"on_each_member's_sign": {"agree": 3, "disagree": 0}, "on_each_pair's_order": {"agree": 2, "disagree": 0, "too_close_to_tell": 1}}, "HSE06+D3(BJ) against r²SCAN+rVV10": {"on_each_member's_sign": {"agree": 3, "disagree": 0}, "on_each_pair's_order": {"agree": 2, "disagree": 0, "too_close_to_tell": 1}, "mean_difference": 0.04, "mean_absolute_difference_as_percent_of_the_mean_size": 2.3, "mean_absolute_difference_in_changes_between_members_as_percent_of_their_mean_size": 35.3}, "rev-vdW-DF2 against r²SCAN+rVV10": {"on_each_member's_sign": {"agree": 3, "disagree": 0}, "on_each_pair's_order": {"agree": 2, "disagree": 0, "too_close_to_tell": 1}, "mean_difference": -0.09, "mean_absolute_difference_as_percent_of_the_mean_size": 3.9, "mean_absolute_difference_in_changes_between_members_as_percent_of_their_mean_size": 14.7}, "RPBE+D3(0) against r²SCAN+rVV10": {"on_each_member's_sign": {"agree": 3, "disagree": 0}, "on_each_pair's_order": {"agree": 2, "disagree": 0, "too_close_to_tell": 1}, "mean_difference": -0.103, "mean_absolute_difference_as_percent_of_the_mean_size": 4.5, "mean_absolute_difference_in_changes_between_members_as_percent_of_their_mean_size": 8.8}}}, {"quantity": "the atom's binding energy in the deepest minimum that was found at the opening with the sheet's atoms in their places, from the free atom (positive where it binds), in eV", "methods_and_checks": ["Plane-wave PAW DFT in VASP 6.6.1, on a neutral, free-standing sheet. r²SCAN+rVV10 (in TaS₂ and NbS₂, rev-vdW-DF2) relaxed the minima and paths, which the learned potential PET-MAD-S 1.6 proposed, and the other functionals are single points at its structures. Energies are static, with no zero-point terms. This kind missed its only measured barrier: r²SCAN+rVV10 gives 4.2 eV for H through flat graphene, four times the 1.0 eV that one lab infers for it (Sun et al., arXiv:1912.09220), perhaps of another process. H's binding to graphene is within 3% of a value inferred from its lifetime on graphite, and Si's bond in graphene's vacancy within 4% of its imaged length. Six of seven observed sites or moments are right. The exception is H on h-BN, which is seen on B in a thin film, and here rests unbonded. Nothing is checked for the chalcogenides, or for a barrier at a defect. The search can miss a lower path or minimum. Two random cases that were searched again, harder and from another seed, gave the same within 1 meV, which is too few to say how often. The cell's size is still untested for atoms. The other functionals are at the main one's lattice constant, so part of their spread is strain. In graphene and h-BN, RPBE gains about 0.8 eV for each Å by which the sheet's bonds lengthen in all, which can be most of a low barrier, and rev-vdW-DF2 a third of that. "], "members": [{"member": "monolayer 1H-MoS₂", "r²SCAN+rVV10": 2.68, "HSE06+D3(BJ)": 2.78, "rev-vdW-DF2": 2.65, "RPBE+D3(0)": 2.5}, {"member": "monolayer 1H-WSe₂", "r²SCAN+rVV10": 2.6, "HSE06+D3(BJ)": 2.69, "rev-vdW-DF2": 2.58, "RPBE+D3(0)": 2.46}, {"member": "monolayer 1H-WS₂", "r²SCAN+rVV10": 2.5, "HSE06+D3(BJ)": 2.57, "rev-vdW-DF2": 2.48, "RPBE+D3(0)": 2.37}], "agreement": {"margin": 0.1, "all methods": {"on_each_member's_sign": {"agree": 3, "disagree": 0}, "on_each_pair's_order": {"agree": 1, "disagree": 0, "too_close_to_tell": 2}}, "HSE06+D3(BJ) against r²SCAN+rVV10": {"on_each_member's_sign": {"agree": 3, "disagree": 0}, "on_each_pair's_order": {"agree": 1, "disagree": 0, "too_close_to_tell": 2}, "mean_difference": 0.0867, "mean_absolute_difference_as_percent_of_the_mean_size": 3.3, "mean_absolute_difference_in_changes_between_members_as_percent_of_their_mean_size": 16.7}, "rev-vdW-DF2 against r²SCAN+rVV10": {"on_each_member's_sign": {"agree": 3, "disagree": 0}, "on_each_pair's_order": {"agree": 1, "disagree": 0, "too_close_to_tell": 2}, "mean_difference": -0.0233, "mean_absolute_difference_as_percent_of_the_mean_size": 0.9, "mean_absolute_difference_in_changes_between_members_as_percent_of_their_mean_size": 5.6}, "RPBE+D3(0) against r²SCAN+rVV10": {"on_each_member's_sign": {"agree": 3, "disagree": 0}, "on_each_pair's_order": {"agree": 1, "disagree": 0, "too_close_to_tell": 2}, "mean_difference": -0.15, "mean_absolute_difference_as_percent_of_the_mean_size": 5.8, "mean_absolute_difference_in_changes_between_members_as_percent_of_their_mean_size": 27.8}}}]}